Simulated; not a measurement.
{"formula": "GdMoC2", "space_group": "Pnma", "property": "orbital make-up of the electronic states", "method": {"name": "r²SCAN, with Löwdin's projections of the states", "program": "our DFT code", "known_error": "In our tests on 61 crystals, our DFT code and VASP agreed within 0.05 eV on a centre and 1 point on a share nine times in ten, but another choice of orbitals often changes a share by 10 to 60% of itself, and typically moves a centre by 0.1 eV, or by 0.3 for an early metal's d and 0.7 for a metal's p."}, "notes": ["Our DFT code projects the states on free atoms' orbitals, made orthogonal by Löwdin's method, and our own script averages over energy, so counts and shares are approximate.", "A shell's centre is the mean energy of the middle 80% of its filled states, over all its element's atoms, and its marks are the means around their 10% and 90% points. Its count includes its share of the bonds, so a formally empty shell has one too.", "r²SCAN puts Gd's filled 4f states about 3 eV too high, and its empty ones too low.", "Energies are from the Fermi level, and states are counted down to −12 eV, or −17 for Gd 5d, Mo 4d and C 2p. A shell may have gaps between its marks, so its centre is a mean and needn't be a level. Weight in a distant band can pull a mark far out, and the centre too.", "Densities of states are of both spins, and are converged to about 5%, except beside narrow peaks and in dips. Those at the Fermi level are averaged over about 0.1 eV, so beside a steep edge they take in its tail.", "The rest of the states lies in shells that aren't named, such as most elements' outer s, or in no orbital, as between the atoms. Most metals' empty p shells aren't projected on, so their neighbours' counts and shares take in part of that weight.", "The d shell of Gd is wide enough to take in part of the neighbours' states, so its weight in the filled states and at the Fermi level can be too high.", "These states are calculated without spin–orbit coupling, which would split Gd 4f.", "The remaining notes are on the crystal's structure and ground state.", "r²SCAN can choose the wrong magnetic order in a metal."], "caution": "The crystal's structure or ground state is in some doubt; see the notes after the results.", "values": {"filled_shells": {"Gd 5d": {"electrons_per_atom": 2.1, "centre_eV": null, "lower_mark_eV": null, "upper_mark_eV": -0.8}, "Gd 4f": {"electrons_per_atom": 7.1, "centre_eV": -4.27, "lower_mark_eV": -4.5, "upper_mark_eV": -4.0}, "Mo 4d": {"electrons_per_atom": 4.8, "centre_eV": null, "lower_mark_eV": null, "upper_mark_eV": -1.0}, "C 2p": {"electrons_per_atom": 3.1, "centre_eV": -3.32, "lower_mark_eV": -5.1, "upper_mark_eV": -1.2}}, "states_at_the_fermi_level_per_eV_per_atom": 0.32, "mean_states_per_eV_per_atom_in_ranges_from_the_fermi_level": {"−1.5 to 0 eV": 0.34, "−0.3 to 0 eV": 0.31, "0 to 0.3 eV": 0.4, "0 to 1.5 eV": 0.39}, "shares_at_the_fermi_level_percent": {"Mo 4d": 43, "C 2p": 28, "Gd 5d": 21, "Gd 4f": 3, "the rest": 4}, "states_at_the_fermi_level_per_eV_per_atom_of_its_element": {"Gd 5d": 0.27, "Gd 4f": 0.042, "Mo 4d": 0.55, "C 2p": 0.18}}, "structure": {"cell": {"a": 5.732, "b": 3.438, "c": 10.771}, "sites": [["Gd", "4c", 0.0861, 0.25, 0.1383], ["Mo", "4c", 0.4052, 0.25, 0.8904], ["C", "4c", 0.157, 0.25, 0.7519], ["C", "4c", 0.2161, 0.25, 0.4795]], "relaxed_in": "r²SCAN", "starting_structure": "a calculated one from the Materials Project"}, "ground_state": {"method": "r²SCAN", "program": "our DFT code", "energy_above_hull_meV_per_atom": 31, "magnetic_order": "antiferromagnetic", "kind_of_order_is_decided_in_this_method": false}, "notes_on_the_results": {"notes": ["Part of Gd 5d lies far down, among the s bands, which pull its lower mark down to −10.7 eV, and can pull its centre too, which comes out at −3.88 eV, so neither is given as a value.", "Part of Mo 4d lies far down, among the s bands, which pull its lower mark down to −8.5 eV, and can pull its centre too, which comes out at −3.81 eV, so neither is given as a value.", "Within 1.5 eV of the Fermi level the density of states, per eV and atom and averaged over about 0.1 eV, is highest (0.59) at +1.30 eV. Within 1.5 eV of the Fermi level it is lowest (0.20) at +0.65 eV.", "The remaining notes are on the crystal's structure and ground state.", "The magnetic order is undecided, since the lowest states are too close to rank with confidence."]}, "run_times": {"this_property": ["Our DFT code, r²SCAN single point with density of states (16 atoms, 240 k-points, 1,368-point k-mesh for the density of states, spin-polarised): 1.9 min on 16 vCPUs (AMD EPYC)."]}}